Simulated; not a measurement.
{"formula": "Hf4CuP", "space_group": "P4/mcc", "property": "pair of antisites", "of": {"defect": "Cu and Hf on each other's sites", "charge": 0}, "method": {"name": "r²SCAN supercell, relaxed in a fixed cell", "program": "dft", "known_error": "It wasn't checked against measurement; in our tests larger cells changed it by up to 0.52 eV, and may change it by more where the two atoms aren't neighbours or leave their sites."}, "notes": ["Two nearby atoms of unlike elements, from among Cu and Hf, were exchanged in a supercell of 48 atoms that repeats every 10.4 Å, and all atoms were relaxed in the fixed cell.", "The values leave out spin–orbit coupling."], "structure": {"cell": {"a": 6.44, "c": 5.225}, "sites": [["Hf", "8m", 0.159, 0.345, 0], ["Cu", "2a", 0, 0, 0.25], ["P", "2c", 0.5, 0.5, 0.25]], "relaxed_in": "r²SCAN", "starting_structure": "a calculated one from the Materials Project"}, "values": {"energy_to_exchange_two_nearby_atoms_eV": 2.53}, "ground_state": {"method": "r²SCAN", "program": "dft", "energy_above_hull_meV_per_atom": 60, "magnetic_order": "none"}, "notes_on_the_results": {"notes": ["The pair is Cu–Hf (2.77 Å), whose exchange takes 2.53 eV.", "The mean distance to the atoms that were nearest to each site goes from 2.74 to 2.85 Å with Hf on Cu's site (3 Cu and 7 Hf, which end at 2.53 to 3.07 Å) and from 2.78 to 2.71 Å with Cu on Hf's site (2 Hf, 1 Cu and 2 P, which end at 2.47 to 2.79 Å). Those atoms are each site's nearest before the swap, and needn't be so afterwards.", "A learned potential (PET-OMat) gave DFT its first guess, and found no other low minimum by pushing the atoms around this pair, leaving aside any in which it goes back."]}, "run_times": {"this_property": ["The learned potential PET-OMat, relaxations of a supercell with an antisite pair (48 atoms, 1 defect position): 24 s on 16 vCPUs (AMD EPYC).", "r²SCAN relaxation in a fixed cell, 2 runs (48 atoms, 3×3×3 k-mesh): 1.9 min (4 steps) and 3.1 min (6 steps) on 16 vCPUs (AMD EPYC).", "r²SCAN single point, 4 runs: from 15 s (12 atoms, 768 k-points) to 6.7 min (48 atoms, 192 k-points) on 16 vCPUs (AMD EPYC), summing to 14 min.", "r²SCAN single point (12 atoms, 108 k-points): 11 s on 4 vCPUs (AMD EPYC).", "Together these used 5.3 vCPU-hours.", "Its runs, timed or not, include those on the perfect crystal."]}}